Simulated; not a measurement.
{"formula": "Cs8Au2S3", "space_group": "Cmmm", "property": "electric field gradients and quadrupole couplings", "method": {"name": "r²SCAN+rVV10", "program": "dft", "known_error": "These runs use's own PAW data, which differ from the ground state's."}, "notes": ["The gradients are for atoms at rest. Vzz is the tensor's principal value of largest size. A coupling is the size of eQVzz/h, for the isotope's tabulated quadrupole moment Q (Stone, IAEA, INDC(NDS)-0833, 2021). A site's number counts its element's sites in the structure's order.", "Spin–orbit coupling is left out, which can move the gradients at and beside Au. In our tests it moved some heavy elements' by next to nothing, and Bi's in Bi₂Se₃ by over half.", "The remaining notes are on the crystal's structure and ground state.", "The gap in r²SCAN+rVV10 is typically 20 to 30% too narrow, by our tests."], "caution": "Some of these results are doubtful; see the notes after them.", "values": {"sites": {"Cs1": {"Vzz_1e21_V_per_m2": 5.58, "asymmetry": 0.92, "isotope": "133Cs", "quadrupole_coupling_size_MHz": 0.463, "highest_NQR_line_MHz": 0.09}, "Cs2": {"Vzz_1e21_V_per_m2": -9.07, "asymmetry": 0.0, "isotope": "133Cs", "quadrupole_coupling_size_MHz": 0.752, "highest_NQR_line_MHz": 0.161}, "Cs3": {"Vzz_1e21_V_per_m2": 5.35, "asymmetry": 0.27, "isotope": "133Cs", "quadrupole_coupling_size_MHz": 0.444, "highest_NQR_line_MHz": 0.094}, "Au": {"Vzz_1e21_V_per_m2": -2.89, "asymmetry": 0.25, "Vzz_axis": "along b", "isotope": "197Au", "quadrupole_coupling_size_MHz": 38.2, "highest_NQR_line_MHz": 19.3}, "S1": {"Vzz_1e21_V_per_m2": 1.68, "asymmetry": 0.44, "isotope": "33S", "quadrupole_coupling_size_MHz": 2.82, "highest_NQR_line_MHz": 1.46}, "S2": {"Vzz_1e21_V_per_m2": -0.32, "asymmetry": 0.24, "isotope": "33S", "quadrupole_coupling_size_MHz": 0.541, "highest_NQR_line_MHz": 0.273}}}, "structure": {"cell": {"a": 11.86, "b": 16.757, "c": 5.791}, "sites": [["Cs", "4i", 0, 0.1218, 0], ["Cs", "4i", 0, 0.3926, 0], ["Cs", "8q", 0.2338, 0.388, 0.5], ["Au", "4j", 0, 0.2437, 0.5], ["S", "2c", 0.5, 0, 0.5], ["S", "4g", 0.2234, 0, 0]], "relaxed_in": "r²SCAN+rVV10", "starting_structure": "a calculated one from the Alexandria database"}, "ground_state": {"method": "r²SCAN+rVV10", "program": "dft", "energy_above_hull_meV_per_atom": 81, "magnetic_order": "none"}, "notes_on_the_results": {"notes": ["By Löwdin's projections in the DFT code, Au's d orbitals hold 9.83 electrons, and dxy + dx²−y² − (dxz + dyz)/2 − dz² is 0.00, with z along the axis of Vzz. These counts move charge from anions to cations, so they compare only between sites with like neighbours, and to about 0.03 electron. A positive imbalance makes Vzz more positive, but uneven p orbitals, which aren't counted, often outweigh it.", "The gradient at Au is less sure than the known error says. Those of linear gold(I) were 11 to 38% too small, and those of square-planar gold(III) up to 1.9 mm/s off, most of all where the measured one is near zero.", "Where the asymmetry is near 1, Vzz's sign and axis say little."]}, "run_times": {"this_property": ["r²SCAN+rVV10 single point with electric field gradients (13 atoms, 80 k-points): 38 s on 4 vCPUs (Intel Xeon).", "r²SCAN+rVV10 single point (13 atoms, 80 k-points): 26 s on 4 vCPUs (AMD EPYC).", "Together these used 4.3 vCPU-minutes."]}}